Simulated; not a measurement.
{"formula": "Cu2(SeO3)2·H2O", "space_group": "P2_1/c", "property": "relaxed structure and formation energy", "method": {"name": "r²SCAN", "program": "dft", "known_error": "On oxides and halides in our tests, it missed measured formation enthalpies by 0.07 eV per atom and volumes by 1% on average. Its competing phases and elements may have used any of our builds. Put on one zero, their energies agreed within 0.13 meV per atom in nine of ten, but about one magnetic run in fifty ended in another state."}, "notes": ["The hull is built from a list of measured and predicted phases of these elements, in the same method. Most of those were relaxed by a learned potential and then loosely by DFT, which in a few left the potential's cell as it was.", "In our tests the cohesive energies of 22 transition metals missed by 0.4 eV per atom on average, and a compound carries its elements' errors in proportion.", "A label such as Cu1 counts that element's sites, in the structure's order.", "The formation energy is relative to fcc Cu, H₂ molecules, trigonal Se and O₂ molecules.", "Our list of phases has no other structure of this formula, so none was compared.", "r²SCAN binds monovalent Cu in oxides too weakly against divalent Cu and the metal, by about 0.1 eV for each Cu atom in our test against measurement. So it makes Cu₂O unstable against CuO and Cu, though the real one is stable.", "r²SCAN can choose the wrong magnetic order, or give one to a crystal that really has none."], "caution": "Some of these results are doubtful; see the notes after them.", "values": {"formation_energy_eV_per_atom": -0.851, "energy_above_hull_meV_per_atom": 1, "cohesive_energy_eV_per_atom": 3.73, "band_gap_eV": 1.1, "gap_is_direct": false, "least_direct_gap_eV": 1.13, "density_g_per_cm3": 4.29, "volume_Å3_per_atom": 11.87, "magnetic_order": "ferrimagnetic", "kind_of_order_is_decided_in_this_method": false, "net_moment_μB_per_formula_unit": 1.0, "dimensions_of_bonding": 3, "is_polar": false, "nearest_neighbours_Å": {"H–O": 0.98, "Se–O": 1.69, "Cu–O": 1.92}, "neighbours": {"Cu1": "6 O (4 at 1.96 to 2.02 and 2 at 2.27 to 2.36 Å) [CuO₆ octahedron, uneven bonds, angles 73 to 116°]", "Cu2": "5 O (4 at 1.92 to 1.96 and 1 at 2.70 Å)", "H1": "1 O at 0.98 Å, facing 1 O at 1.80 Å (O–H···O 165°)", "H2": "1 O at 0.99 Å, facing 1 O at 1.68 Å (O–H···O 174°)", "Se1 and Se2": "3 O at 1.69 to 1.74 Å [SeO₃ trigonal pyramid]", "O1 and O3": "1 Se at 1.72 Å and 2 Cu (1 at 1.92 to 1.96 and 1 at 2.27 to 2.36 Å)", "O2": "1 Se at 1.74 Å and 2 Cu at 1.97 and 2.70 Å", "O4": "2 H at 0.98 and 0.99 Å (113° apart) and 1 Cu at 2.02 Å", "O5": "1 Se at 1.73 Å and 2 Cu at 1.96 and 2.00 Å", "O6": "1 Se at 1.69 Å and 1 Cu at 1.92 Å (Se–O–Cu 123°)", "O7": "1 H at 1.68 Å (bonded to another atom), 1 Se at 1.72 Å and 1 Cu at 1.95 Å (Se–O–Cu 120°)"}, "shortest_distances_of_other_pairs_Å": {"Cu–Cu": 3.14}, "lowest_mixture_of_other_formulas": [{"formula": "CuSeO3", "space_group": "Pbca", "share_of_atoms": 0.577, "formation_energy_eV_per_atom": -0.789, "structure_is_from": "the Materials Project"}, {"formula": "CuSeO3·2H2O", "space_group": "P2_12_12_1", "share_of_atoms": 0.423, "formation_energy_eV_per_atom": -0.938, "structure_is_from": "the Materials Project"}], "energy_above_that_mixture_meV_per_atom": 1}, "measured": ["Measured at an unlisted temperature: a = 8.409 Å, b = 7.508 Å, c = 10.511 Å and β = 111.77° (Zeitschrift für Kristallographie 214, 305, 1999; COD 8103508). The relaxed volume is 0.1% larger. In the measured cell, the relaxed fractional coordinates put every atom but H within 0.06 Å of its measured place, and every H within 0.27 Å. A measured place of H is often rough, above all where it was found with X-rays, which hardly see H and put it too near the atom that it is bonded to.", "Measured: volume 11.85 Å³/atom (diffraction)."], "structure": {"cell": {"a": 8.442, "b": 7.461, "c": 10.501, "beta": 111.07}, "sites": [["Cu", "4e", 0.075, 0.1995, 0.0234], ["Cu", "4e", 0.3441, 0.2059, 0.3911], ["H", "4e", 0.1679, 0.5817, 0.105], ["H", "4e", 0.2733, 0.7547, 0.0787], ["Se", "4e", 0.0589, 0.5989, 0.7855], ["Se", "4e", 0.4858, 0.0612, 0.1686], ["O", "4e", 0.0299, 0.0193, 0.8788], ["O", "4e", 0.1214, 0.1248, 0.6729], ["O", "4e", 0.1284, 0.1, 0.3691], ["O", "4e", 0.1616, 0.6976, 0.0589], ["O", "4e", 0.3221, 0.1805, 0.0518], ["O", "4e", 0.3964, 0.0192, 0.2861], ["O", "4e", 0.4594, 0.648, 0.5953]], "relaxed_in": "r²SCAN", "before_relaxation": {"source": "a measured one from the Crystallography Open Database", "space_group": "P2_1/c", "cell": {"a": 8.409, "b": 7.508, "c": 10.511, "beta": 111.77}, "sites": [["Cu", "4e", 0.0753, 0.1998, 0.0253], ["Cu", "4e", 0.341, 0.2111, 0.389], ["H", "4e", 0.182, 0.611, 0.099], ["H", "4e", 0.254, 0.738, 0.075], ["Se", "4e", 0.0595, 0.5968, 0.7854], ["Se", "4e", 0.4874, 0.0632, 0.1715], ["O", "4e", 0.0285, 0.0195, 0.879], ["O", "4e", 0.1229, 0.1274, 0.6774], ["O", "4e", 0.1283, 0.0977, 0.3714], ["O", "4e", 0.163, 0.7007, 0.0609], ["O", "4e", 0.3235, 0.1801, 0.0539], ["O", "4e", 0.3992, 0.0218, 0.2885], ["O", "4e", 0.4627, 0.6429, 0.5984]]}}, "notes_on_the_results": {"notes": ["DFT reaches this structure both by itself and after a learned potential has taken the relaxation's first steps. No distortion of lower symmetry was looked for, except any that an order of spins or orbitals brings, so the crystal may be unstable against one.", "Through its 6 O, Cu1 shares edges with 2 Cu, and corners with 1 Cu (Cu–O–Cu 104°) and 5 Se. Through its 5 O, Cu2 shares an edge with 1 Cu, and corners with 1 Cu (Cu–O–Cu 104°) and 5 Se. Through its 3 O, Se1 shares corners with 6 Cu. Through its 3 O, Se2 shares corners with 4 Cu.", "The relaxed crystal is itself among the listed phases, one from the Materials Project, and the Materials Project or the COD lists a sample in its space group.", "The magnetic order is undecided, since the lowest states are too close to rank with confidence.", "The gap depends on the order: in r²SCAN and on the same k-points, another state, with opposed spins and no net moment, has a gap that is 0.18 eV wider.", "The band gap is indirect, from the zone-boundary point k = (0, 0.5, 0) to the zone-boundary point k = (0.5, 0, 0). Both edges of the gap belong to the minority spin. The least direct gap within one spin lies at the zone-boundary point k = (0, 0.5, 0). Here k is in the reciprocal axes of the conventional cell.", "Without a U, the gap in r²SCAN of a compound with moments on an open d shell can be several times too narrow."]}, "run_times": {"relaxation_and_ground_state": ["The learned potential PET-MAD, first guess at the structure, which DFT may not use (52 atoms): 17 s on 4 vCPUs (Intel Xeon).", "r²SCAN single point, 59 runs: from 12 s (52 atoms, 3×3×3 k-mesh, light settings) to 77 s (104 atoms, 36 k-points, spin-polarised) on 16 vCPUs (AMD EPYC), summing to 29 min.", "r²SCAN relaxation, 2 runs (52 atoms, spin-polarised): 36 s (3×3×3 k-mesh, 10 steps) and 37 s (12 k-points, 8 steps) on 16 vCPUs (AMD EPYC).", "r²SCAN single point with band energies, 2 runs (52 atoms, 72 k-points, spin-polarised): 1.7 min (bands at 26 k-points) and 2.3 min (bands at 57 k-points) on 16 vCPUs (AMD EPYC).", "Together these used 9.1 vCPU-hours."]}}